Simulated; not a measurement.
{"formula": "TiNF", "space_group": "P4/nmm", "property": "relaxed structure and formation energy", "method": {"name": "r²SCAN", "program": "our DFT code", "known_error": "On oxides and halides in our tests, it missed measured formation enthalpies by 0.07 eV per atom and volumes by 1% on average. Its competing phases and elements may have used any of our builds. Put on one zero, their energies agreed within 0.13 meV per atom in nine of ten, but about one magnetic run in fifty ended in another state."}, "notes": ["A learned potential took the relaxation's first steps, and DFT finished it. No distortion of lower symmetry was looked for, except any that an order of spins or orbitals brings, so the crystal may be unstable against one.", "The hull is built from a list of measured and predicted phases of these elements, in the same method. Most of those were relaxed by a learned potential and then loosely by DFT, which in a few left the potential's cell as it was.", "In our tests the cohesive energies of 22 transition metals missed by 0.4 eV per atom on average, and a compound carries its elements' errors in proportion.", "The formation energy is relative to ω-Ti (lower in r²SCAN than its usual form), N₂ molecules and F₂ molecules."], "caution": "Some of these results are doubtful; see the notes after them.", "structure": {"origin_choice": 2, "cell": {"a": 3.772, "c": 4.925}, "sites": [["Ti", "2c", 0.25, 0.25, 0.1364], ["N", "2a", 0.75, 0.25, 0], ["F", "2c", 0.25, 0.25, 0.4988]], "relaxed_in": "r²SCAN", "before_relaxation": {"source": "a guess, made by putting other elements into another crystal's structure, and relaxing or resizing it with learned potentials", "space_group": "P2_1/c", "cell": {"a": 4.861, "b": 5.278, "c": 5.276, "beta": 92.1}, "sites": [["Ti", "4e", 0.1496, 0.0009, 0.2538], ["N", "4e", 0.0008, 0.2493, 0], ["F", "4e", 0.479, 0.5162, 0.2475]]}}, "values": {"formation_energy_eV_per_atom": -2.495, "energy_above_hull_meV_per_atom": 31, "cohesive_energy_eV_per_atom": 5.95, "band_gap_eV": 0.8, "gap_is_direct": false, "least_direct_gap_eV": 1.53, "density_g_per_cm3": 3.83, "volume_Å3_per_atom": 11.68, "magnetic_order": "none", "dimensions_of_bonding": 3, "is_polar": false, "nearest_neighbours_Å": {"Ti–F": 1.78, "Ti–N": 2.0}, "neighbours": {"Ti": "1 F at 1.78 Å and 4 N at 2.00 Å [TiFN₄ square pyramid]", "N": "4 Ti at 2.00 Å", "F": "1 Ti at 1.78 Å"}, "shortest_distances_of_other_pairs_Å": {"Ti–Ti": 2.99}, "lowest_mixture_of_other_formulas": [{"formula": "Ti2N2F", "space_group": "I4/mmm", "share_of_atoms": 0.667, "formation_energy_eV_per_atom": -2.326, "structure_is_from": "Alexandria"}, {"formula": "TiF3", "space_group": "C2/c", "share_of_atoms": 0.267, "formation_energy_eV_per_atom": -3.65, "structure_is_from": "the Materials Project"}, {"formula": "N2", "space_group": "Pa-3", "share_of_atoms": 0.067, "formation_energy_eV_per_atom": -0.016, "structure_is_from": "the Materials Project"}], "energy_above_that_mixture_meV_per_atom": 31}, "notes_on_the_results": {"notes": ["The crystal's relaxation began in space group P2_1/c with 12 atoms in the primitive cell, and ended within 0.03 Å of the higher symmetry of space group P4/nmm.", "Through its 4 N and 1 F, Ti shares edges with 4 Ti, and corners with 4 Ti (Ti–N–Ti 141°).", "The strongest bonds, judged by their lengths, form layers, but the longer bonds between those, of which the shortest is Ti–F at 3.14 Å, add up to enough for the network to count as three-dimensional.", "Only estimates put some other structures of this formula higher, so one may still be lower. They rest partly on a stored DFT result in VASP's r²SCAN, shifted by a fit to the scale of our DFT code's r²SCAN, and partly on a structure that a learned potential relaxed, and DFT didn't.", "No lower state came from starting with parallel or opposed spins.", "The band gap is indirect, from a point near k = (0.22, 0.22, 0) to Γ. The least direct gap lies at Z. Here k is in the reciprocal axes of the conventional cell.", "At its size, the gap in r²SCAN is typically 20 to 40% too narrow, by our tests, and can be under half the real one."]}, "run_times": {"relaxation_and_ground_state": ["The learned potential PET-MAD, first guess at the structure, which DFT may not use (12 atoms): 12 s on 4 vCPUs (Intel Xeon).", "Our DFT code, r²SCAN single point, 8 runs: from 5 s (6 atoms, 512 k-points) to 16 s (12 atoms, 256 k-points) on 4 vCPUs (AMD EPYC), summing to 66 s.", "Our DFT code, r²SCAN relaxation, 3 runs: from 6 s (6 atoms, 256 k-points, 2 steps) to 17 s (12 atoms, 72 k-points, 9 steps) on 4 vCPUs (AMD EPYC), summing to 34 s.", "Our DFT code, r²SCAN relaxation, 2 runs (12 atoms): 8 s (250 k-points, 2 steps) and 10 s (128 k-points, 6 steps) on 16 vCPUs (AMD EPYC).", "Our DFT code, r²SCAN single point with band energies, 2 runs (6 atoms, 288 k-points): 4 s (bands at 13 k-points) and 7 s (bands at 175 k-points) on 4 vCPUs (AMD EPYC).", "Together these used 13 vCPU-minutes."]}}